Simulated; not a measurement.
{"formula": "Mg2Nb2O7", "space_group": "C2/m", "property": "Seebeck coefficient against doping and temperature", "of": {"carriers": "holes"}, "method": {"name": "Boltzmann equation at a constant relaxation time, on r²SCAN's bands with spin–orbit coupling", "program": "The DFT code and BoltzTraP2 26.3.1"}, "notes": ["BoltzTraP2 interpolated the bands from 171 k-points that symmetry leaves distinct, and misses further points near the edges by about 1 meV.", "Each mass is that of one parabolic band with as many holes and the same conductivity or Seebeck coefficient.", "The values without an axis are for grains of all orientations side by side. In so low a symmetry the axes are the conductivity's principal ones, which are found anew at each doping and temperature.", "While one sign of carrier conducts, the coefficient depends on how the relaxation time changes with energy, and not on its length. The second set of values has scattering in proportion to the density of states, which in doped crystals missed measurements by more, nearly always falling short, and sometimes had the wrong sign.", "Doping only moves the Fermi level in the static crystal's bands, which is crude at 10²¹ per cm³. Phonon drag and polarons are left out, and whether the crystal can be so doped or so heated isn't calculated.", "The remaining notes are on the crystal's structure and ground state.", "In a wide-gap oxide of Ti, V, Nb, Ta, Mo or W, the gap in r²SCAN is typically 0 to 15% below the measured edge of absorption, by our tests."], "caution": "Some of these results are doubtful; see the notes after them.", "structure": {"cell": {"a": 6.596, "b": 8.725, "c": 5.274, "beta": 102.08}, "sites": [["Mg", "4g", 0, 0.3156, 0], ["Nb", "4i", 0.2536, 0, 0.3903], ["O", "2c", 0, 0, 0.5], ["O", "4i", 0.4394, 0, 0.7283], ["O", "8j", 0.2218, 0.1759, 0.1985]], "relaxed_in": "r²SCAN", "starting_structure": "a calculated one from the Alexandria database"}, "values": {"net_doping_per_cm3": [1e+18, 1e+19, 1e+20, 1e+21], "seebeck_coefficient_microvolt_per_K": {"300 K": [583, 386, 200, 86], "600 K": [701, 503, 310, 143], "900 K": [766, 568, 372, 186]}, "seebeck_coefficient_with_scattering_by_density_of_states_microvolt_per_K": {"300 K": [518, 322, 138, -5], "600 K": [614, 416, 222, 49], "900 K": [679, 481, 284, 98]}, "seebeck_coefficient_by_axis_microvolt_per_K": {"best conducting": {"300 K": [582, 384, 199, 85], "600 K": [700, 502, 308, 142], "900 K": [765, 567, 370, 186]}, "second": {"300 K": [589, 392, 206, 96], "600 K": [711, 513, 320, 150], "900 K": [769, 571, 374, 185]}, "third": {"300 K": [573, 376, 186, 39], "600 K": [670, 472, 278, 113], "900 K": [760, 563, 367, 198]}}, "conductivity_over_relaxation_time_1e18_per_ohm_m_s": {"300 K": [0.016, 0.16, 1.6, 12], "600 K": [0.012, 0.12, 1.2, 9.2], "900 K": [0.0083, 0.083, 0.81, 6.9]}, "conductivity_over_relaxation_time_by_axis_1e18_per_ohm_m_s": {"best conducting": {"300 K": [0.028, 0.28, 2.7, 20], "600 K": [0.02, 0.2, 1.9, 15], "900 K": [0.014, 0.14, 1.3, 11]}, "second": {"300 K": [0.016, 0.16, 1.6, 13], "600 K": [0.013, 0.13, 1.2, 10], "900 K": [0.0091, 0.091, 0.89, 7.8]}, "third": {"300 K": [0.0052, 0.052, 0.5, 2.7], "600 K": [0.0032, 0.032, 0.3, 2.0], "900 K": [0.002, 0.02, 0.19, 1.5]}}, "fermi_level_below_the_valence_band_top_eV": {"300 K": [-0.11, -0.05, 0.02, 0.14], "600 K": [-0.29, -0.17, -0.05, 0.1], "900 K": [-0.51, -0.33, -0.15, 0.04]}, "conductivity_mass_in_electron_masses": {"300 K": [1.7, 1.7, 1.8, 2.4], "600 K": [2.4, 2.4, 2.4, 3.1], "900 K": [3.4, 3.4, 3.5, 4.1]}, "seebeck_mass_in_electron_masses": {"300 K": [2.0, 2.0, 2.1, 3.0], "600 K": [2.5, 2.5, 2.6, 2.9], "900 K": [2.8, 2.8, 2.8, 2.8]}, "highest_power_factor_over_relaxation_time_1e10_W_per_m_K2_s": {"300 K": 8.7, "600 K": 19, "900 K": 24}, "doping_at_that_power_factor_per_cm3": {"300 K": 1e+21, "600 K": 8e+20, "900 K": 1e+21}, "seebeck_coefficient_at_that_power_factor_microvolt_per_K": {"300 K": 86, "600 K": 158, "900 K": 186}, "with_a_coefficient_of_at_least_100_microvolt_per_K": {"highest_power_factor_over_relaxation_time_1e10_W_per_m_K2_s": {"300 K": 8.2}, "doping_at_that_power_factor_per_cm3": {"300 K": 6e+20}, "seebeck_coefficient_at_that_power_factor_microvolt_per_K": {"300 K": 101}}, "gap_of_these_bands_eV": 3.9}, "ground_state": {"method": "r²SCAN", "program": "dft", "energy_above_hull_meV_per_atom": 65, "magnetic_order": "none"}, "notes_on_the_results": {"notes": ["The bands have a gap of 3.90 eV, against a gap of 3.90 eV without spin–orbit coupling.", "Within 0.3 eV of their top, the valence bands have maxima at Γ (one valley) and at the zone-boundary point k = (0, 1, 0) (one valley, 0.14 eV lower). Here k is in the reciprocal axes of the conventional cell. Valleys with a barrier of under 15 meV between them count as one.", "The highest power factor is sought among the dopings of 10¹⁷ to 10²¹ per cm³ that give the coefficient the carriers' own sign, and leave the Fermi level within 0.5 eV of the gap. At 300 and 900 K it is still rising at one of those limits. At 300 K its coefficient is under 100 μV/K in size, so the carriers' own conduction of heat would leave a poor thermoelectric.", "The remaining notes are on the crystal's structure and ground state.", "Another structure of this formula, one built by analogy with a form of Mg₂V₂O₇, in space group P-1, lies 20 meV per atom below the crystal."], "on_the_method": {"known_error": "In our only tests with gaps over 1 eV in r²SCAN, on three oxides and TiCoSb, whose gaps reach 2.2 eV, it fell short of all 14 measured coefficients, typically by a third."}}, "run_times": {"this_property": ["r²SCAN+SOC single point with band energies, 2 runs (11 atoms, 75 k-points): 15 s (bands at 122 k-points) and 20 s (bands at 89 k-points) on 16 vCPUs (AMD EPYC).", "BoltzTraP2, band interpolation and Boltzmann transport (11 atoms, 10 bands, 171 irreducible k-points): 6 s on 4 vCPUs (AMD EPYC).", "BoltzTraP2, band interpolation and search for valleys (11 atoms, 10 bands, 171 irreducible k-points): 3 s on 4 vCPUs (AMD EPYC).", "Together these used 9.9 vCPU-minutes."]}}